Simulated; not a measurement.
{"formula": "Sr3AcV2O8", "space_group": "C2", "property": "electric field gradients and quadrupole couplings", "method": {"name": "r²SCAN+U (U = 1 eV on V)", "program": "dft", "known_error": "In our tests on 74 crystals, none a known magnet or with a U, 83 quadrupole couplings lay typically 10% from the measured ones, but small ones can be far off, and in four salts with nearly degenerate d orbitals Fe's Mössbauer splittings were mostly 1.6 to 3 times too large."}, "notes": ["The gradients are for atoms at rest. Vzz is the tensor's principal value of largest size. A coupling is the size of eQVzz/h, for the isotope's tabulated quadrupole moment Q (Stone, IAEA, INDC(NDS)-0833, 2021). A site's number counts its element's sites in the structure's order.", "We haven't compared a gradient at Ac with measurement, so the known error doesn't cover it.", "The gradients are those of the magnetic state, whose order, uneven filling of the orbitals or slight distortion can give a site a gradient or an asymmetry that the structure's symmetry forbids. Where it makes a site's atoms differ, the largest is given. An NQR line leaves out the hyperfine field of that order, which would split it.", "The values leave out spin–orbit coupling.", "The remaining notes are on the crystal's structure and ground state.", "The crystal's structure is within 0.1 Å of space group Amm2.", "In our tests on oxides, the gap in r²SCAN with a U missed measured ones by 0.5 eV on average, and was about as often too wide as too narrow.", "r²SCAN+U can choose the wrong magnetic order, or give one to a crystal that really has none.", "With a U, an order of the d orbitals can distort a crystal far more than it really does."], "caution": "Some of these results are doubtful; see the notes after them.", "values": {"sites": {"Sr1": {"Vzz_1e21_V_per_m2": -3.4, "asymmetry": 0.31, "isotope": "87Sr", "quadrupole_coupling_size_MHz": 25.1, "highest_NQR_line_MHz": 4.15}, "Sr2": {"Vzz_1e21_V_per_m2": -3.24, "asymmetry": 0.18, "isotope": "87Sr", "quadrupole_coupling_size_MHz": 23.9, "highest_NQR_line_MHz": 3.97}, "Sr3": {"Vzz_1e21_V_per_m2": -3.22, "asymmetry": 0.48, "isotope": "87Sr", "quadrupole_coupling_size_MHz": 23.7, "highest_NQR_line_MHz": 3.88}, "Ac": {"Vzz_1e21_V_per_m2": -18.3, "asymmetry": 0.23}, "V1": {"Vzz_1e21_V_per_m2": -2.89, "asymmetry": 0.81, "Vzz_axis": "towards a neighbouring O", "isotope": "51V", "quadrupole_coupling_size_MHz": 3.63, "highest_NQR_line_MHz": 0.722}, "V2": {"Vzz_1e21_V_per_m2": -7.19, "asymmetry": 0.69, "Vzz_axis": "towards a neighbouring O", "isotope": "51V", "quadrupole_coupling_size_MHz": 9.04, "highest_NQR_line_MHz": 1.84}, "O1": {"Vzz_1e21_V_per_m2": 2.35, "asymmetry": 0.68, "isotope": "17O", "quadrupole_coupling_size_MHz": 1.46, "highest_NQR_line_MHz": 0.406}, "O2": {"Vzz_1e21_V_per_m2": 1.69, "asymmetry": 0.08, "isotope": "17O", "quadrupole_coupling_size_MHz": 1.04, "highest_NQR_line_MHz": 0.313}, "O3": {"Vzz_1e21_V_per_m2": 1.26, "asymmetry": 0.69, "isotope": "17O", "quadrupole_coupling_size_MHz": 0.781, "highest_NQR_line_MHz": 0.218}, "O4": {"Vzz_1e21_V_per_m2": -0.75, "asymmetry": 0.72, "isotope": "17O", "quadrupole_coupling_size_MHz": 0.463, "highest_NQR_line_MHz": 0.128}, "O5": {"Vzz_1e21_V_per_m2": 2.09, "asymmetry": 0.49, "isotope": "17O", "quadrupole_coupling_size_MHz": 1.29, "highest_NQR_line_MHz": 0.372}, "O6": {"Vzz_1e21_V_per_m2": 3.07, "asymmetry": 0.42, "isotope": "17O", "quadrupole_coupling_size_MHz": 1.9, "highest_NQR_line_MHz": 0.552}}}, "structure": {"cell": {"a": 5.481, "b": 12.747, "c": 5.468, "beta": 90.34}, "sites": [["Sr", "2a", 0, 0, 0], ["Sr", "2a", 0, 0.2856, 0], ["Sr", "2b", 0, 0.4978, 0.5], ["Ac", "2b", 0, 0.7864, 0.5], ["V", "2a", 0, 0.6366, 0], ["V", "2b", 0, 0.1396, 0.5], ["O", "2a", 0, 0.482, 0], ["O", "2a", 0, 0.8042, 0], ["O", "2b", 0, 0.3021, 0.5], ["O", "2b", 0, 0.9796, 0.5], ["O", "4c", 0.2396, 0.6425, 0.2407], ["O", "4c", 0.2497, 0.6418, 0.7462]], "relaxed_in": "r²SCAN+U (U = 1 eV on V)", "starting_structure": "a guess, made by putting other elements into another crystal's structure, and relaxing or resizing it with learned potentials"}, "ground_state": {"method": "r²SCAN+U", "program": "dft", "energy_above_hull_meV_per_atom": 0, "magnetic_order": "antiferromagnetic", "kind_of_order_is_decided_in_this_method": false}, "notes_on_the_results": {"notes": ["By Löwdin's projections, V1's d orbitals hold 3.22 electrons, and dxy + dx²−y² − (dxz + dyz)/2 − dz² is −0.27, with z along the axis of Vzz; V2's d orbitals hold 3.30 electrons, and dxy + dx²−y² − (dxz + dyz)/2 − dz² is −0.59, with z along the axis of Vzz. These counts move charge from anions to cations, so they compare only between sites with like neighbours, and to about 0.03 electron. A positive imbalance makes Vzz more positive, but uneven p orbitals, which aren't counted, often outweigh it.", "Where the asymmetry is near 1, Vzz's sign and axis say little.", "The remaining notes are on the crystal's structure and ground state.", "The crystal's relaxation began in space group Amm2 with 14 atoms in the primitive cell, and didn't keep that symmetry.", "The magnetic order is undecided, since the lowest states are too close to rank with confidence.", "The electrons with a U may settle in several states, and this is the lowest that a search found in this cell."]}, "run_times": {"this_property": ["r²SCAN+U single point with electric field gradients (28 atoms, 168 k-points, spin-polarised): 5.9 min on 16 vCPUs (Intel Xeon).", "r²SCAN+U single point (28 atoms, 168 k-points, spin-polarised): 7.8 min on 16 vCPUs (Intel Xeon).", "Together these used 3.6 vCPU-hours."]}}